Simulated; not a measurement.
{"formula": "La2MnRh3Sn4", "space_group": "P-4m2", "property": "Bader charges", "method": {"name": "r²SCAN, with Bader's analysis of the density", "program": "our DFT code", "known_error": "In our tests on over 100 crystals, our DFT code's and VASP's mean charges of an element differed by 0.01 e in the median, and by about 0.3 e at most, in perchlorates, where our DFT code's match a calculation with all the electrons."}, "notes": ["Sites are numbered by element in the order of the structure's list, and are given only where an element's atoms differ by 0.05 e or more.", "A Bader charge is not an oxidation state: in a salt it's usually smaller, and in an alloy it also counts how the atoms share the space.", "Our own script averages the atoms' charges, and gives any maximum of the density on a bond between two like atoms of a non-metal or metalloid to those atoms.", "Electrons between the atoms, as in an electride, count as an atom's unless the density has a maximum there.", "The values leave out spin–orbit coupling.", "The remaining notes are on the crystal's structure and ground state.", "r²SCAN can give a metal moments that are too large, or that the real one lacks, and can choose the wrong order."], "values": {"mean_charges_e": {"La": 1.58, "Mn": 0.44, "Rh": -1.11, "Sn": -0.06}, "charges_of_unlike_sites_e": {"Rh1": -0.96, "Rh2": -1.19, "Sn1": 0.24, "Sn2": 0.26, "Sn3": -0.37}, "mean_basin_volumes_Å3": {"La": 23.0, "Mn": 16.0, "Rh": 23.3, "Sn": 22.8}}, "structure": {"cell": {"a": 4.485, "c": 11.087}, "sites": [["La", "2g", 0, 0.5, 0.2543], ["Mn", "1a", 0, 0, 0], ["Rh", "1b", 0.5, 0.5, 0], ["Rh", "2g", 0, 0.5, 0.6271], ["Sn", "1c", 0.5, 0.5, 0.5], ["Sn", "1d", 0, 0, 0.5], ["Sn", "2g", 0, 0.5, 0.8627]], "relaxed_in": "r²SCAN", "starting_structure": "a calculated one from the Alexandria database"}, "ground_state": {"method": "r²SCAN", "program": "our DFT code", "energy_above_hull_meV_per_atom": 55, "magnetic_order": "antiferromagnetic"}, "run_times": {"this_property": ["Our DFT code, r²SCAN single point with Bader charges (20 atoms, 216 k-points, spin-polarised): 67 s on 16 vCPUs (AMD EPYC)."]}}